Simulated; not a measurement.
{"formula": "In3SnBi4", "space_group": "C2/m", "property": "electric field gradients and quadrupole couplings", "method": {"name": "r²SCAN+rVV10", "program": "dft", "known_error": "In our tests on 74 crystals, 83 quadrupole couplings of various elements lay typically 10% from the measured ones, and within 25% four times in five, though small ones can be far off."}, "notes": ["The gradients are for atoms at rest. Vzz is the tensor's principal value of largest size. A coupling is the size of eQVzz/h, for the isotope's tabulated quadrupole moment Q (Stone, IAEA, INDC(NDS)-0833, 2021, and for Bi arXiv:2503.19488). A site's number counts its element's sites in the structure's order. The gradients are calculated with harder PAW data than usual, which can change the gradients at elements other than Bi by about a tenth.", "Spin–orbit coupling is left out, which can move the gradients at and beside In, Sn and Bi. In our tests it moved some heavy elements' by next to nothing, and Bi's in Bi₂Se₃ by over half."], "caution": "Some of these results are doubtful; see the notes after them.", "values": {"sites": {"In1": {"Vzz_1e21_V_per_m2": -5.59, "asymmetry": 0.11, "isotope": "115In", "quadrupole_coupling_size_MHz": 104, "highest_NQR_line_MHz": 17.4}, "In2": {"Vzz_1e21_V_per_m2": 3.86, "asymmetry": 0.62, "isotope": "115In", "quadrupole_coupling_size_MHz": 72.1, "highest_NQR_line_MHz": 11.6}, "Sn": {"Vzz_1e21_V_per_m2": -3.93, "asymmetry": 0.41}, "Bi1": {"Vzz_1e21_V_per_m2": 4.43, "asymmetry": 0.99, "isotope": "209Bi", "quadrupole_coupling_size_MHz": 45.2, "highest_NQR_line_MHz": 6.89}, "Bi2": {"Vzz_1e21_V_per_m2": 19.9, "asymmetry": 0.49, "Vzz_axis": "at 70° to its shortest bond (to In)", "isotope": "209Bi", "quadrupole_coupling_size_MHz": 203, "highest_NQR_line_MHz": 33.2}}}, "structure": {"cell": {"a": 23.771, "b": 4.503, "c": 4.556, "beta": 99.31}, "sites": [["In", "2a", 0, 0, 0], ["In", "4i", 0.2494, 0, 0.2686], ["Sn", "2d", 0, 0.5, 0.5], ["Bi", "4i", 0.1004, 0, 0.6103], ["Bi", "4i", 0.345, 0, 0.8873]], "relaxed_in": "r²SCAN+rVV10", "starting_structure": "a calculated one from the Alexandria database"}, "ground_state": {"method": "r²SCAN+rVV10", "program": "dft", "energy_above_hull_meV_per_atom": 119, "magnetic_order": "none"}, "notes_on_the_results": {"notes": ["At Bi1, a coarser mesh of k-points changes the gradient by 16%.", "By Löwdin's projections, Bi1's p orbital along the axis of Vzz holds 1.00 electrons, and the two across it 1.01 each on average; Bi2's p orbital along the axis of Vzz holds 0.96 electrons, and the two across it 1.05 each on average. These counts move charge from anions to cations, so they compare only between sites with like neighbours, and to about 0.03 electron. In our tests an imbalance of under 0.2 electron followed the gradient poorly.", "At In1, In2 and Sn, a coarser mesh of k-points may change the gradient by up to a quarter, or by 0.04 × 10²¹ V/m² where it is small.", "Where the asymmetry is near 1, Vzz's sign and axis say little.", "The remaining notes are on the crystal's structure and ground state.", "The crystal's relaxation moved far from the starting structure."]}, "run_times": {"this_property": ["r²SCAN+rVV10 single point with electric field gradients, 2 runs (8 atoms, 800 eV cutoff): 31 s (800 k-points) and 67 s (1,944 k-points) on 16 vCPUs (AMD EPYC).", "r²SCAN+rVV10 single point (8 atoms, 432 k-points): 24 s on 16 vCPUs (Intel Xeon).", "Together these used 33 vCPU-minutes."]}}